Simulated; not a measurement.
{"formula": "VMn3Ru4", "space_group": "Pmmm", "property": "Mössbauer parameters", "of": {"nucleus": "99Ru"}, "method": {"name": "r²SCAN", "program": "dft", "known_error": "In our tests its isomer shifts missed 11 measured ones by 0.06 mm/s on average, of a range of 1.9."}, "notes": ["The parameters are for atoms at rest. Velocities are for the γ ray of 89.4 keV. The coupling is eQVzz, for the excited level's tabulated quadrupole moment Q of +231 mb (Stone, IAEA, INDC(NDS)-0833, 2021). A site's number counts its element's sites in the structure's order.", "The hyperfine field rests on the calculated magnetic order, leaves out its orbital and dipolar parts, which can be as large, and isn't given as a value. In our tests on two oxides, with parallel spins, it was 0.9 and 2.9 times the measured one.", "The isomer shift is against Ru metal, from the density at the nucleus by a straight line that is fitted to the measured shifts of 11 sites. Four of those are complex ions, which we calculated in salts of our own choice. We haven't compared this nucleus's calculated couplings with measured ones.", "The gradients are those of the magnetic state, whose order, uneven filling of the orbitals or slight distortion can give a site a gradient or an asymmetry that the structure's symmetry forbids.", "The remaining notes are on the crystal's structure and ground state.", "r²SCAN can give a metal moments that are too large, or that the real one lacks, and can choose the wrong order.", "r²SCAN's large moments on Mn made several metals' volumes over 5% too large in our tests."], "values": {"sites": {"Ru1": {"isomer_shift_mm_per_s": -0.02, "quadrupole_coupling_mm_per_s": -0.23, "Vzz_1e21_V_per_m2": -2.99, "asymmetry": 0.8, "Vzz_axis": "along c", "contact_hyperfine_field_T": null}, "Ru2": {"isomer_shift_mm_per_s": -0.12, "quadrupole_coupling_mm_per_s": 0.06, "Vzz_1e21_V_per_m2": 0.73, "asymmetry": 0.45, "Vzz_axis": "along c", "contact_hyperfine_field_T": null}, "Ru3": {"isomer_shift_mm_per_s": -0.07, "quadrupole_coupling_mm_per_s": 0.05, "Vzz_1e21_V_per_m2": 0.71, "asymmetry": 0.32, "Vzz_axis": "along a", "contact_hyperfine_field_T": null}}, "mean_isomer_shift_mm_per_s": -0.07}, "structure": {"cell": {"a": 3.014, "b": 4.228, "c": 8.446}, "sites": [["V", "1a", 0, 0, 0], ["Mn", "1c", 0, 0, 0.5], ["Mn", "2r", 0, 0.5, 0.2524], ["Ru", "1f", 0.5, 0.5, 0], ["Ru", "1h", 0.5, 0.5, 0.5], ["Ru", "2s", 0.5, 0, 0.2411]], "relaxed_in": "r²SCAN", "starting_structure": "a calculated one from the Alexandria database"}, "ground_state": {"method": "r²SCAN", "program": "dft", "energy_above_hull_meV_per_atom": 0, "magnetic_order": "ferromagnetic"}, "notes_on_the_results": {"notes": ["At Ru1 the calculation gives a contact hyperfine field of −27.4 T, counted as positive along the crystal's net spin moment.", "At Ru2 the calculation gives a contact hyperfine field of −41.2 T, counted as positive along the crystal's net spin moment.", "At Ru3 the calculation gives a contact hyperfine field of −35.0 T, counted as positive along the crystal's net spin moment.", "By Löwdin's projections, Ru1's d orbitals hold 7.40 electrons, and dxy + dx²−y² − (dxz + dyz)/2 − dz² is −0.07, with z along the axis of Vzz; Ru2's d orbitals hold 7.50 electrons, and dxy + dx²−y² − (dxz + dyz)/2 − dz² is +0.01, with z along the axis of Vzz; Ru3's d orbitals hold 7.45 electrons, and dxy + dx²−y² − (dxz + dyz)/2 − dz² is 0.00, with z along the axis of Vzz. These counts move charge from anions to cations, so they compare only between sites with like neighbours, and to about 0.03 electron. A positive imbalance makes Vzz more positive, but uneven p orbitals, which aren't counted, often outweigh it."]}, "run_times": {"this_property": ["r²SCAN single point with electric field gradients, 2 runs (8 atoms, spin-polarised): 58 s (1,728 k-points) and 90 s (3,528 k-points) on 16 vCPUs (AMD EPYC).", "r²SCAN single point (8 atoms, 768 k-points, spin-polarised): 42 s on 16 vCPUs (AMD EPYC).", "Together these used 51 vCPU-minutes."]}}